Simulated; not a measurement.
{"formula": "NiScF6", "space_group": "R-3", "property": "phonon spectrum", "method": {"name": "harmonic phonons by finite displacements in r²SCAN+U", "program": "The DFT code for the forces and phonopy 4.13 for the interpolation, with our own scripts for the force constants and sums", "known_error": "In our tests of r²SCAN on magnetic insulators, mostly with a U, the highest optical frequency at Γ, without any longitudinal shift, was typically 1% from the measured one and at worst 35% (17 crystals), and the entropy, which lacks the spins' part, up to 22% too low (4)."}, "notes": ["The force constants are from frozen waves at 4 distinct wavevectors, on a superlattice that is at least 10 Å across.", "The LO–TO splitting is from Born charges and ε∞ found by perturbation theory with PBEsol+U, on the crystal as relaxed in PBEsol+U, with a U of 6.2 eV on Ni, so the longitudinal modes and the highest frequency are less sure than the rest.", "The optical frequencies at Γ are without the shift of the longitudinal modes.", "The sums over the modes are given whether or not the crystal survives to each temperature, and leave out anharmonicity, thermal expansion and the spins' part.", "An instability between the calculated wavevectors could be missed, as could a weak one to a uniform strain.", "The Debye temperature is that of a Debye spectrum with the same mean frequency, and can lie far from the usual one, which rests on the sound waves.", "The dispersion's lines are in the reciprocal axes of the conventional cell, and run from Γ up to the wave that doubles the primitive cell. A point with * is interpolated, which is least sure for the lowest branches, and can make a real mode imaginary. At ζ = 0 the longitudinal modes have their shift for that direction.", "Wavevectors q are in the reciprocal axes of the conventional cell.", "The remaining notes are on the crystal's structure and ground state.", "In our tests on five chlorides and bromides, the gap in r²SCAN with a U was up to 1.5 eV too narrow. We have tested no fluoride, whose gap may be several eV too narrow.", "r²SCAN+U can choose the wrong magnetic order, or give one to a crystal that really has none."], "values": {"has_imaginary_modes": false, "highest_frequency_cm-1": 657, "optical_frequencies_at_gamma_cm-1": [119, 119, 159, 159, 203, 203, 218, 230, 230, 269, 293, 293, 391, 391, 391, 394, 394, 471, 485, 485, 625], "highest_longitudinal_frequency_at_gamma_cm-1": 657, "frequencies_at_zone_boundary_cm-1": {"q = (0, 1/2, 1)": [67, 74, 115, 127, 157, 165, 172, 182, 189, 212, 231, 231, 243, 248, 298, 388, 404, 414, 444, 474, 482, 488, 554, 602], "q = (1/2, 0, 1/2)": [89, 106, 117, 120, 134, 158, 182, 193, 216, 224, 238, 249, 302, 305, 313, 335, 356, 360, 383, 387, 487, 496, 631, 640], "q = (0, 0, 3/2)": [102, 102, 122, 122, 138, 164, 206, 206, 210, 210, 228, 239, 312, 312, 332, 333, 333, 355, 386, 386, 495, 495, 633, 649]}, "dispersion_cm-1": {"(ζ, 0, 0)": {"ζ = 0": [0, 0, 0, 119, 119, 159, 166, 203, 203, 218, 230, 265, 269, 293, 293, 391, 391, 394, 394, 406, 471, 485, 625, 655], "ζ = 3/8*": [75, 92, 107, 126, 131, 156, 174, 185, 215, 221, 237, 254, 263, 296, 312, 345, 375, 386, 396, 402, 483, 492, 626, 636], "ζ = 3/4*": [75, 99, 115, 126, 142, 166, 170, 196, 211, 221, 228, 239, 275, 308, 319, 338, 351, 385, 414, 416, 474, 500, 617, 635], "ζ = 9/8*": [80, 90, 117, 125, 131, 168, 180, 185, 216, 220, 231, 247, 286, 294, 315, 341, 370, 386, 394, 401, 488, 494, 625, 643], "ζ = 3/2": [67, 74, 115, 127, 157, 165, 172, 182, 189, 212, 231, 231, 243, 248, 298, 388, 404, 414, 444, 474, 482, 488, 554, 602]}, "(ζ, ζ, 0)": {"ζ = 0": [0, 0, 0, 119, 119, 159, 166, 203, 203, 218, 230, 265, 269, 293, 293, 391, 391, 394, 394, 406, 471, 485, 625, 655], "ζ = 1/6*": [54, 80, 91, 122, 125, 159, 174, 189, 211, 218, 231, 260, 271, 295, 322, 347, 357, 390, 399, 415, 478, 490, 627, 643], "ζ = 1/4*": [78, 100, 116, 127, 134, 152, 175, 180, 208, 226, 238, 249, 266, 308, 315, 325, 362, 384, 408, 424, 480, 492, 619, 630], "ζ = 1/3*": [95, 101, 113, 133, 140, 154, 167, 184, 205, 224, 232, 239, 260, 286, 294, 350, 385, 392, 423, 440, 480, 488, 601, 617], "ζ = 1/2": [67, 74, 115, 127, 157, 165, 172, 182, 189, 212, 231, 231, 243, 248, 298, 388, 404, 414, 444, 474, 482, 488, 554, 602]}, "(0, 0, ζ)": {"ζ = 0": [0, 0, 0, 119, 119, 159, 159, 203, 210, 230, 230, 266, 269, 293, 293, 391, 391, 394, 394, 396, 485, 485, 625, 657], "ζ = 3/8*": [37, 37, 51, 121, 121, 161, 161, 192, 217, 231, 231, 266, 274, 294, 294, 379, 379, 392, 398, 398, 487, 487, 626, 656], "ζ = 3/4*": [68, 68, 96, 125, 125, 170, 170, 178, 220, 231, 231, 259, 292, 297, 297, 361, 361, 383, 396, 396, 490, 490, 629, 654], "ζ = 9/8*": [91, 91, 124, 124, 126, 168, 187, 187, 223, 224, 224, 247, 305, 305, 316, 343, 343, 368, 389, 389, 494, 494, 631, 651], "ζ = 3/2": [102, 102, 122, 122, 138, 164, 206, 206, 210, 210, 228, 239, 312, 312, 332, 333, 333, 355, 386, 386, 495, 495, 633, 649]}}, "density_of_states": {"bin_width_cm-1": 40, "percent_of_modes": [0, 3, 9, 12, 10, 14, 8, 7, 4, 9, 7, 3, 6, 0, 1, 6, 1]}, "mean_frequency_cm-1": 291, "mean_frequency_by_element_cm-1": {"Ni": 293, "Sc": 291, "F": 291}, "debye_temperature_of_the_mean_frequency_K": 559, "widest_gap_cm-1": 54, "branch_groups": [{"branches": 22, "range_cm-1": [0, 500], "kinetic_energy_percent": {"F": 74, "Ni": 13, "Sc": 13}}, {"branches": 2, "range_cm-1": [554, 657], "kinetic_energy_percent": {"F": 86}}], "zero_point_energy_meV_per_atom": 54.2, "vibrational_free_energy_meV_per_atom": {"50 K": 54, "100 K": 52, "200 K": 41, "298 K": 22, "600 K": -76, "1000 K": -263}, "vibrational_entropy_J_per_K_mol_atoms": {"50 K": 1.4, "100 K": 5.7, "200 K": 15.1, "298 K": 22.7, "600 K": 38.5, "1000 K": 50.8}, "isochoric_heat_capacity_J_per_K_mol_atoms": {"50 K": 3.4, "100 K": 9.6, "200 K": 17.3, "298 K": 20.7, "600 K": 23.7, "1000 K": 24.5}, "isochoric_specific_heat_at_298_K_J_per_g_K": 0.761, "mean_on_site_force_constant_N_per_m": {"Ni": 380, "Sc": 276, "F": 123}, "rms_displacement_along_one_axis_at_298_K_Å": {"Ni": 0.078, "Sc": 0.082, "F": 0.114}, "rms_displacement_along_one_axis_at_0_K_Å": {"Ni": 0.039, "Sc": 0.043, "F": 0.065}, "rms_displacement_by_axis_at_298_K_Å": {"Ni": {"c": 0.076, "perpendicular to c": 0.079}, "Sc": {"c": 0.079, "perpendicular to c": 0.084}, "F": {"c": 0.117, "perpendicular to c": 0.113}}}, "structure": {"cell": {"a": 5.159, "c": 13.523}, "sites": [["Ni", "3a", 0, 0, 0], ["Sc", "3b", 0, 0, 0.5], ["F", "18f", 0.06, 0.3454, 0.5861]], "relaxed_in": "r²SCAN+U (U = 2.4 eV on Ni)", "starting_structure": "a calculated one from the Open Quantum Materials Database"}, "ground_state": {"method": "r²SCAN+U", "program": "dft", "energy_above_hull_meV_per_atom": 31, "magnetic_order": "antiferromagnetic"}, "notes_on_the_results": {"notes": ["The zone's boundary is listed only where a wave doubles the cell. The softest mode there has 44% of its kinetic energy on F, 33% on Ni and 23% on Sc.", "The forces are those of its calculated antiferromagnetic order at 0 K."]}, "run_times": {"this_property": ["r²SCAN+U single point (16 atoms, 108 k-points, spin-polarised): 27 s on 4 vCPUs (Intel Xeon).", "r²SCAN+U single point, 42 runs (spin-polarised): from 21 s (16 atoms, 108 k-points) to 95 s (32 atoms, 54 k-points) on 16 vCPUs (Intel Xeon), summing to 37 min.", "PBEsol+U single point, 5 runs (16 atoms, spin-polarised): from 11 s (32 k-points, light settings) to 39 s (196 k-points) on 4 vCPUs (Intel Xeon), summing to 90 s.", "PBEsol+U search for the lowest filling of the orbitals, 2 runs (16 atoms, 16 k-points, spin-polarised, light settings): 7 s to 6.4 min each on 4 vCPUs (Intel Xeon).", "PBEsol+U relaxation (16 atoms, 49 k-points, spin-polarised, 6 steps): 17 s on 16 vCPUs (Intel Xeon).", "PBEsol+U single point with band energies, 2 runs (16 atoms, 196 k-points, spin-polarised): 11 s (bands at 3 k-points) and 22 s (bands at 46 k-points) on 16 vCPUs (Intel Xeon).", "PBEsol+U DFPT permittivity and Born charges with their ground state (16 atoms, 75 k-points, further k-points of its own for the field's response, spin-polarised): 82 s on 16 vCPUs (Intel Xeon).", "phonopy, phonon spectrum and thermal properties from given force constants (8 atoms): 3 s on 4 vCPUs (AMD EPYC).", "phonopy, phonon density of states from given force constants (8 atoms): 2 s on 4 vCPUs (AMD EPYC).", "phonopy, phonon dispersion from given force constants (8 atoms): 1 s on 4 vCPUs (AMD EPYC).", "Together these used 11 vCPU-hours."]}}